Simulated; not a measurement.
{"formula": "HfZr2Sn", "space_group": "P4/mmm", "property": "optical response and colour of a metal", "method": {"name": "r²SCAN", "program": "dft", "known_error": "In our tests on 21 metals, its reflectance near 633 nm missed the measured one by 4 percentage points in the median, but by 19 to 28 in copper, TiN and AuAl₂, and in an earlier test by 38 in VN."}, "notes": ["The spectrum is that of independent particles, without local fields or spin–orbit coupling. The free electrons' damping isn't calculated, but taken as 0.1 eV. The transitions between bands are smeared by 0.1 eV, and their lifetimes, which would smooth peaks and dips, are left out.", "A reflectance is a flat surface's at normal incidence, and the colour is that of its mirror reflection in daylight. They and ε are means over polarisations. The film is free-standing and has that mean ε, and the sunlight is AM1.5G. The sphere is far smaller than the wavelength, and a value for a range is a mean over photon energy. The dip is the lowest clear local minimum from 390 to 750 nm, and its place is only rough.", "The lowest plasmon is taken as the first energy at which ε₁ rises through zero with an ε₂ under 2, or under 5 if that zero is sharp. The strongest peak of energy loss can lie far higher. Over 8 eV ε₁ often grazes zero, so the plasmon can be many eV wide, and another zero could have counted. Its energy hasn't been tested against measurement."], "values": {"unscreened_plasma_energy_of_free_electrons_eV": 3.86, "polarisation_of_plasmon_and_onset": "none, as they are those of the mean ε", "lowest_plasmon_eV": 16.71, "interband_onset_eV": null, "reflectance_percent": {"450 nm": 52, "550 nm": 47, "633 nm": 53, "650 nm": 58}, "permittivity_at_633_nm": {"ε1": -3.8, "ε2": 13}, "dip_in_reflectance": {"wavelength_nm": 580, "reflectance_percent": 45}, "interband_ε2": {"0.5 eV": 70, "0.75 eV": 55, "1 eV": 43, "1.25 eV": 38, "1.5 eV": 29, "2 eV": 12, "3 eV": 16, "5 eV": 9.7}, "plasmonic_quality_−ε1/ε2_at_633_nm": 0.3, "colour_CIELAB": {"L*": 75, "a*": 3, "b*": -4, "C*": 5}, "sunlight_absorbed_by_an_opaque_piece_percent": 40, "daylight_through_a_10_nm_film_percent": 29, "width_of_hyperbolic_range_eV": 0.0, "absorption_of_a_small_sphere_in_water_um2_per_um3": {"400 to 700 nm": 16, "700 to 1350 nm": 4.5}, "mean_interband_ε2_from_800_to_2500_nm": 45}, "structure": {"cell": {"a": 4.422, "c": 4.508}, "sites": [["Hf", "1a", 0, 0, 0], ["Zr", "2e", 0, 0.5, 0.5], ["Sn", "1c", 0.5, 0.5, 0]], "relaxed_in": "r²SCAN", "starting_structure": "a calculated one from the Alexandria database"}, "ground_state": {"method": "r²SCAN", "program": "dft", "energy_above_hull_meV_per_atom": 79, "magnetic_order": "none"}, "notes_on_the_results": {"notes": ["The free electrons' plasma energy is 3.86 eV (3.8 across c and 3.9 along c). The mean ε₁ first rises through zero at 2.06 eV, but with an ε₂ of 13 that is too damped to count as a plasmon. The lowest zero that is sharp, or has little loss, is the plasmon at 16.71 eV.", "Up to 8 eV, the mean ε₂ of the transitions between bands has a local peak of 17 at 2.6 eV. It is already over 1 at 0.3 eV, the lowest energy that is looked at, so no onset is given. A clear window, in which it stays under 1 just above the plasmon, is looked for only where the plasmon lies under 5 eV.", "At 633 nm, depending on the polarisation, it reflects 55% across c and 51% along c, a contrast of 4 points.", "Between 0.5 and 5 eV, a small sphere of it in water absorbs with its most prominent peak at 2.00 eV, where its cross-section for each volume is 17 μm² per μm³ and ε is −2.7 + 12i for the polarisation that absorbs most. By 5 eV that cross-section has risen further, to 49. The sphere's plasmon needs ε₁ near −3.5 and a small ε₂.", "From 4.78 eV to 5.29 eV, ε₁ is negative for one polarisation and positive for another, and that is the widest of several such stretches. But to count as hyperbolic it has to be larger in size than ε₂ in both, and no such range is 0.05 eV wide. Within that stretch it comes nearest at 5.16 eV, where ε is 0.36 + 9.8i across c and −0.87 + 8.7i along c."]}, "run_times": {"this_property": ["r²SCAN single point with independent-particle optics (4 atoms, 686 k-points, 75 bands, k·p interpolation between the k-points): 34 s on 4 vCPUs (AMD EPYC)."]}}